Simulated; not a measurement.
{"formula": "Cs3AcAs2O6", "space_group": "P-3m1", "property": "orbital make-up of the electronic states", "method": {"name": "r²SCAN, with Löwdin's projections of the states", "program": "our DFT code", "known_error": "In our tests on 61 crystals, our DFT code and VASP agreed within 0.05 eV on a centre and 1 point on a share nine times in ten, but another choice of orbitals often changes a share by 10 to 60% of itself, and typically moves a centre by 0.1 eV, or by 0.3 for an early metal's d and 0.7 for a metal's p."}, "notes": ["Our DFT code projects the states on free atoms' orbitals, made orthogonal by Löwdin's method, and our own script averages over energy, so counts and shares are approximate.", "A shell's centre is the mean energy of the middle 80% of its filled states, over all its element's atoms, and its marks are the means around their 10% and 90% points. Its count includes its share of the bonds, so a formally empty shell has one too.", "What a shell has below the lowest energy that is counted, as in the 2s bands of N, O and F, is left out, so its count can be short.", "Energies are from the valence-band top, and states are counted down to −12 eV, or −17 for Cs 5p and As 4s. A shell may have gaps between its marks, so its centre is a mean and needn't be a level. Weight in a distant band can pull a mark far out, and the centre too.", "The shares of the highest filled and the lowest empty state are means over any states that are degenerate with them. Those within 0.3 eV can differ, since a flatter band nearby can outweigh that state.", "The empty d shell of Cs isn't projected on, so the other atoms' shares take in part of that weight.", "The d shell of Ac is wide enough to take in part of the neighbours' states, so its weight in the filled states can be too high.", "The f shell of Ac is empty in the free atom, so its count is mixed in from other states, and its weight in the filled states depends much on the projection.", "These states are calculated without spin–orbit coupling, which would split Cs 5p.", "The remaining notes are on the crystal's structure and ground state.", "The gap in r²SCAN is typically 20 to 30% too narrow, by our tests."], "caution": "Some of these results are doubtful; see the notes after them.", "values": {"filled_shells": {"Cs 5p": {"electrons_per_atom": 5.9, "centre_eV": -7.68, "lower_mark_eV": -8.2, "upper_mark_eV": -6.9}, "Ac 6d": {"electrons_per_atom": 1.3, "centre_eV": -3.48, "lower_mark_eV": -7.9, "upper_mark_eV": -0.9}, "Ac 5f": {"electrons_per_atom": 0.5, "centre_eV": -2.69, "lower_mark_eV": -7.2, "upper_mark_eV": -0.6}, "As 4s": {"electrons_per_atom": 1.2, "centre_eV": -7.19, "lower_mark_eV": -9.5, "upper_mark_eV": -0.3}, "As 4p": {"electrons_per_atom": 1.9, "centre_eV": -3.47, "lower_mark_eV": -5.4, "upper_mark_eV": -0.3}, "O 2p": {"electrons_per_atom": 4.9, "centre_eV": -2.4, "lower_mark_eV": -5.4, "upper_mark_eV": -0.9}}, "shares_within_0.3_eV_of_the_valence_band_top_percent": {"O 2p": 55, "As 4p": 20, "As 4s": 12, "Ac 5f": 3, "Ac 6d": 2, "the rest": 9}, "shares_within_0.3_eV_of_the_conduction_band_bottom_percent": {"As 4p": 27, "O 2p": 11, "Ac 6d": 3, "As 4s": 1, "Ac 5f": 1, "the rest": 57}, "shares_of_the_highest_filled_state_percent": {"O 2p": 56, "As 4p": 21, "As 4s": 11, "Ac 5f": 3, "the rest": 8}, "shares_of_the_lowest_empty_state_percent": {"As 4p": 31, "O 2p": 11, "Ac 6d": 5, "the rest": 53}}, "structure": {"cell": {"a": 6.299, "c": 7.921}, "sites": [["Cs", "1a", 0, 0, 0], ["Cs", "2d", "1/3", "2/3", 0.3168], ["Ac", "1b", 0, 0, 0.5], ["As", "2d", "1/3", "2/3", 0.7796], ["O", "6i", 0.188, 0.812, 0.6803]], "relaxed_in": "r²SCAN", "starting_structure": "a calculated one from the Alexandria database"}, "ground_state": {"method": "r²SCAN", "program": "our DFT code", "energy_above_hull_meV_per_atom": 0, "magnetic_order": "none"}, "notes_on_the_results": {"notes": ["The highest energy at which Cs 5p holds most of the states is −7.28 eV, and the next band begins 2.40 eV above that.", "The rest of the states lies in shells that aren't named, such as most elements' outer s, or in no orbital, as between the atoms. At the conduction-band bottom it is so large that the named shells are a poor description. Most metals' empty p shells aren't projected on, so their neighbours' counts and shares take in part of that weight."]}, "run_times": {"this_property": ["Our DFT code, r²SCAN single point with density of states (12 atoms, 100 k-points, 700-point k-mesh for the density of states): 9 s on 16 vCPUs (AMD EPYC)."]}}